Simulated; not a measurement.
{"formula": "La2Pd3P", "space_group": "Fmmm", "property": "optical response and colour of a metal", "method": {"name": "r²SCAN", "program": "dft", "known_error": "In our tests on 21 metals, its reflectance near 633 nm missed the measured one by 4 percentage points in the median, but by 19 to 28 in copper, TiN and AuAl₂, and in an earlier test by 38 in VN."}, "notes": ["The spectrum is that of independent particles, without local fields or spin–orbit coupling. The free electrons' damping isn't calculated, but taken as 0.1 eV. The transitions between bands are smeared by 0.1 eV, and their lifetimes, which would smooth peaks and dips, are left out.", "A reflectance is a flat surface's at normal incidence, and the colour is that of its mirror reflection in daylight. They and ε are means over polarisations. The film is free-standing and has that mean ε, and the sunlight is AM1.5G. The sphere is far smaller than the wavelength, and a value for a range is a mean over photon energy.", "r²SCAN misplaces the f levels of La, so the transitions from or to them are unreliable.", "The lowest plasmon is taken as the first energy at which ε₁ rises through zero with an ε₂ under 2, or under 5 if that zero is sharp. The strongest peak of energy loss can lie far higher. Over 8 eV ε₁ often grazes zero, so the plasmon can be many eV wide, and another zero could have counted. Its energy hasn't been tested against measurement."], "values": {"unscreened_plasma_energy_of_free_electrons_eV": 2.32, "least_unscreened_plasma_energy_over_polarisations_eV": 1.51, "polarisation_of_plasmon_and_onset": "along c", "lowest_plasmon_eV": 11.26, "interband_onset_eV": null, "reflectance_percent": {"450 nm": 44, "550 nm": 44, "633 nm": 48, "650 nm": 49}, "permittivity_at_633_nm": {"ε1": 2.2, "ε2": 16}, "interband_ε2": {"0.5 eV": 40, "0.75 eV": 29, "1 eV": 26, "1.25 eV": 26, "1.5 eV": 22, "2 eV": 16, "3 eV": 12, "5 eV": 8.4}, "colour_CIELAB": {"L*": 73, "a*": 2, "b*": 1, "C*": 2}, "sunlight_absorbed_by_an_opaque_piece_percent": 48, "daylight_through_a_10_nm_film_percent": 31, "width_of_hyperbolic_range_eV": 0.0, "absorption_of_a_small_sphere_in_water_um2_per_um3": {"400 to 700 nm": 17, "700 to 1350 nm": 5.6}, "mean_interband_ε2_from_800_to_2500_nm": 27}, "structure": {"cell": {"a": 7.894, "b": 8.712, "c": 15.327}, "sites": [["La", "8f", 0.25, 0.25, 0.25], ["La", "8g", 0.2486, 0, 0], ["Pd", "8i", 0, 0, 0.1776], ["Pd", "16m", 0, 0.2365, 0.4126], ["P", "8i", 0, 0, 0.3338]], "relaxed_in": "r²SCAN", "starting_structure": "a calculated one from the Alexandria database"}, "ground_state": {"method": "r²SCAN", "program": "dft", "energy_above_hull_meV_per_atom": 83, "magnetic_order": "none"}, "notes_on_the_results": {"notes": ["The free electrons' plasma energy is 2.32 eV (1.5 along a, 2.4 along b and 2.8 along c). The plasmon is given for light polarised along c, where the crystal conducts best. That polarisation's ε₁ first rises through zero at 1.72 eV, but with an ε₂ of 14 that is too damped to count as a plasmon. The lowest zero that is sharp, or has little loss, is the plasmon at 11.26 eV.", "For light polarised along c, the ε₂ of the transitions between bands is already over 1 at 0.3 eV, the lowest energy that is looked at, so no onset is given. A clear window, in which it stays under 1 just above the plasmon, is looked for only where the plasmon lies under 5 eV.", "At 633 nm, by axis, ε is 6.3 + 19i along a, −1.7 + 13i along b and 2.1 + 15i along c. Depending on the polarisation, it reflects 49% along a, 50% along b and 47% along c, a contrast of 2 points by the unrounded values.", "The absorption of a small sphere of it in water has no strong, clear peak between 0.5 and 5 eV, but rises to 63 μm² per μm³ by 5 eV. The sphere's plasmon needs ε₁ near −3.5 and a small ε₂.", "From 0.3 eV, the lowest energy that is looked at, to 2.11 eV, ε₁ is negative for one polarisation and positive for another, and that is the widest of several such stretches. But to count as hyperbolic it has to be larger in size than ε₂ in both, and no such range is 0.05 eV wide. Within that stretch it comes nearest at 0.44 eV, where ε is 16 + 13i along a, −31 + 89i along b and −57 + 66i along c."]}, "run_times": {"this_property": ["r²SCAN single point with independent-particle optics (12 atoms, 243 k-points, 235 bands, k·p interpolation between the k-points): 3.3 min on 4 vCPUs (AMD EPYC)."]}}